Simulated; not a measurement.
{"formula": "La2ZnAl7", "space_group": "P4mm", "property": "relaxed structure and formation energy", "method": {"name": "r²SCAN", "program": "dft", "known_error": "On alloys and other crystals with few anions or none in our tests, it missed measured formation enthalpies by 0.05 eV per atom and volumes by 1.5% on average. Its competing phases and elements may have used one too. Put on one zero, their energies agreed within 0.13 meV per atom in nine of ten, but about one magnetic run in fifty ended in another state."}, "notes": ["A learned potential took the relaxation's first steps, and DFT finished it. No distortion of lower symmetry was looked for, except any that an order of spins or orbitals brings, so the crystal may be unstable against one.", "The hull is built from a list of measured and predicted phases of these elements, in the same method. Most of those were relaxed by a learned potential and then loosely by DFT, which in a few left the potential's cell as it was.", "The states at the Fermi level are averaged over about 0.1 eV.", "A label such as La1 counts that element's sites, in the structure's order.", "The formation energy is relative to double hcp La, hcp Zn and fcc Al."], "caution": "Some of these results are doubtful; see the notes after them.", "values": {"formation_energy_eV_per_atom": -0.426, "energy_above_hull_meV_per_atom": 3, "cohesive_energy_eV_per_atom": 3.87, "band_gap_eV": 0.0, "states_at_fermi_level_per_eV_per_atom": 0.47, "unenhanced_sommerfeld_coefficient_mJ_per_K2_per_mol_of_atoms": 1.11, "density_g_per_cm3": 4.25, "volume_Å3_per_atom": 20.79, "magnetic_order": "none", "dimensions_of_bonding": 3, "is_polar": true, "nearest_neighbours_Å": {"Zn–Al": 2.48, "Al–Al": 2.56, "La–Al": 3.3}, "neighbours": {"La1": "16 Al (8 at 3.33, 4 at 3.53 and 4 at 3.55 Å)", "La2": "12 Al (4 at 3.30, 4 at 3.45 and 4 at 3.48 Å) and 4 Zn at 3.33 Å", "Zn": "5 Al (1 at 2.48 and 4 at 2.58 Å) and 4 La at 3.33 Å", "Al1": "1 Zn at 2.48 Å, 4 Al at 2.66 Å and 4 La at 3.30 Å", "Al2 and Al3": "5 Al at 2.56 to 2.66 Å and 4 La at 3.33 Å", "Al4": "2 Zn at 2.58 Å, 6 Al (2 at 2.66 and 4 at 3.08 Å) and 4 La (2 at 3.45 and 2 at 3.55 Å) [distorted cuboctahedron]", "Al5": "8 Al (2 at 2.65, 2 at 2.66 and 4 at 3.08 Å) and 4 La (2 at 3.48 and 2 at 3.53 Å) [distorted cuboctahedron]"}, "lowest_mixture_of_other_formulas": [{"formula": "LaZnAl3", "space_group": "I4mm", "share_of_atoms": 0.5, "formation_energy_eV_per_atom": -0.472, "structure_is_from": "Alexandria"}, {"formula": "La3Al11", "space_group": "Immm", "share_of_atoms": 0.467, "formation_energy_eV_per_atom": -0.414, "structure_is_from": "the Materials Project"}, {"formula": "Al", "share_of_atoms": 0.033}], "energy_above_that_mixture_meV_per_atom": 3}, "structure": {"cell": {"a": 4.35, "c": 10.987}, "sites": [["La", "1a", 0, 0, 0], ["La", "1b", 0.5, 0.5, 0.499], ["Zn", "1a", 0, 0, 0.382], ["Al", "1a", 0, 0, 0.6077], ["Al", "1b", 0.5, 0.5, 0.1168], ["Al", "1b", 0.5, 0.5, 0.884], ["Al", "2c", 0.5, 0, 0.2554], ["Al", "2c", 0.5, 0, 0.7468]], "relaxed_in": "r²SCAN", "before_relaxation": {"source": "a guess, made by putting other elements into another crystal's structure, and relaxing or resizing it with learned potentials", "space_group": "P4mm", "cell": {"a": 4.373, "c": 10.758}, "sites": [["La", "1a", 0, 0, 0], ["La", "1b", 0.5, 0.5, 0.4993], ["Zn", "1a", 0, 0, 0.378], ["Al", "1a", 0, 0, 0.6069], ["Al", "1b", 0.5, 0.5, 0.1169], ["Al", "1b", 0.5, 0.5, 0.8805], ["Al", "2c", 0.5, 0, 0.2539], ["Al", "2c", 0.5, 0, 0.7453]]}}, "notes_on_the_results": {"notes": ["Learned potentials relaxed some other structures of this formula and put them higher, and DFT didn't calculate them, so one may still be lower. The nearest is in space group P-4m2, and is estimated to lie about 25 meV per atom higher.", "The relaxed crystal is itself among the listed phases, one built by analogy with a form of La₂CuAl₇.", "No lower state came from starting with parallel or opposed spins."]}, "run_times": {"relaxation_and_ground_state": ["The learned potential PET-MAD, first guess at the structure, which DFT may not use (10 atoms): 12 s on 4 vCPUs (Intel Xeon).", "r²SCAN single point, 9 runs: from 8 s (10 atoms, 144 k-points, light settings) to 27 s (20 atoms, 72 k-points, spin-polarised, light settings) on 4 vCPUs (AMD EPYC), summing to 3.1 min.", "r²SCAN single point, 2 runs (20 atoms, 72 k-points, spin-polarised, light settings): 12 to 18 s each on 16 vCPUs (AMD EPYC).", "r²SCAN relaxation (10 atoms, 196 k-points, 5 steps): 9 s on 16 vCPUs (AMD EPYC).", "r²SCAN single point with band energies (10 atoms, 256 k-points, bands at 121 k-points): 12 s on 16 vCPUs (AMD EPYC).", "Together these used 27 vCPU-minutes."]}}